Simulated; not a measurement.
{"material": "amorphous SiO₂/largely crystalline HfO₂ with an oxide layer of 50% Hg and 50% Sc", "family": "dipole layers between amorphous silica and largely crystalline hafnia", "design": {"dopant": "Sc", "codopant": "Hg", "share": 50}, "added_cations_1e14_per_cm2": {"Hg": 3.63, "Sc": 3.63}, "method": "Learned potentials made this structure. NEP89 quenched the two films, and PET-MAD relaxed them, and then, with every mass set to 25 u, melted the middle of the stack at 5000 K, held it at 3200 K for 4.5 ps, cooled it to 1400 K in 9 ps and then to 100 K, and relaxed it. r²SCAN at 500 eV (PAW, Γ point, dipole correction) then relaxed it for up to 12 steps, towards 0.12 eV/Å. Atoms tagged 0 stayed where the potentials put them, and those tagged 2 moved as one body. The undoped stacks' and crystalline oxides' values were calculated beforehand in the DFT code, with the same PAW files. A threshold shift is the vacuum step of a blank, which is the same stack with a layer of HfO₂, less this stack's.", "check_against_measurements": "This method missed its check: for six elements, differences between mean shifts were 0.32 V off, where 0.25 was allowed and predicting no change gives 0.44. That supports a large change's direction, and not its size. The other quantities are unchecked. No measured shift was compared for Hg. Measured with Sc alone, in other stacks: −0.05 V for a whole film of its oxide, with fixed charge taken out (Adachi et al., ECS Transactions 11(4), 157, 2007).", "limits": "There is no silicon channel, gate metal or fixed charge, and the layer was put at the interface by hand. The potentials have no explicit long-range electrostatics. PET-MAD's energies favour large dipoles more than r²SCAN's do, so it probably exaggerates differences between layers. The slab's free faces can set its gap. The melt's height is fixed by an assumed volume for each oxide, which the added thickness mostly repeats.", "note": "This is one small glass. Its step scatters from glass to glass by 0.6 to 1.2 V, depending on the layer, so only the mean of many is a prediction. A state's shares are as the DFT code divides it among the atoms, and another division would give other shares.", "zero_of_the_shifts": "The blank only adds HfO₂ to HfO₂, which should shift nothing, yet its vacuum step lies 0.26 ± 0.05 V from that of the stack with no layer, for an unknown cause. So the zero of these shifts is unsure by about that much, and those from the blank were mostly more negative than the measured ones.", "r2SCAN": {"vacuum_step_hafnia_less_silica_eV": -2.297, "slab_gap_eV": 2.078, "highest_filled_state_shares": {"O": 0.94, "Si": 0.02, "Hf": 0.0, "Hg": 0.01, "Sc": 0.03}, "lowest_empty_state_shares": {"O": 0.44, "Si": 0.01, "Hf": 0.04, "Hg": 0.51, "Sc": 0.0}, "threshold_shift_V": 0.679, "largest_force_left_eV_per_angstrom": 0.089, "dopants": {"Hg": {"effective_coordination_number": 2.48, "oxygen_bond_angstrom": 2.093, "share_of_its_oxygens_on_Si": 0.45, "share_of_its_oxygens_on_Hf": 0.64}, "Sc": {"effective_coordination_number": 4.69, "oxygen_bond_angstrom": 2.052, "share_of_its_oxygens_on_Si": 0.45, "share_of_its_oxygens_on_Hf": 0.68}}, "Si_O_Si_bridges": 39, "oxygens_on_one_Si": 18, "O_O_bonds": 0}, "structure_from_the_learned_potentials": {"cell_angstrom": [10.5, 10.5, 29.0], "elements": "O O O O Si O Si O O O O O Si O O Si Si Si O Si Si O O O Si O Si O O Si O O O Si O O O O O Si Si O O Si O O O O O Si Si O O O O O O Si Si O Si O O O Si Si O O Si O O Si O O Hf Hf O O O O O O O O O Hf Hf O Hf O Hf Hf Hf Hf O O Hf O Hf O O O O O O O O Hf Hf O Hf Hf Hf O O O Hf O O O O O O Hf O Hf O O O O O O Hf Hf O O O Hf O O O O Hf Hf Hg Sc Sc Hg Sc O Hg O O O Sc O O O Hg O O O", "tags": "101100001101111010111001000011101101111100010001011101000000111001010010112112121122211212111222212212111212222211222221211211111212212111122212111111111111111111", "positions_angstrom": [[4.007, 7.698, 10.697], [8.443, 6.073, 7.884], [6.726, 2.094, 10.678], [8.19, 7.613, 14.014], [9.724, 2.888, 8.365], [2.887, 0.908, 8.069], [4.263, 3.494, 7.037], [10.034, 6.24, 5.874], [0.746, 9.183, 10.201], [9.087, 9.336, 11.756], [4.219, 4.968, 6.37], [9.557, 6.475, 10.296], [3.472, 1.79, 9.343], [4.145, 5.148, 10.425], [6.023, 7.677, 12.553], [7.697, 0.242, 5.895], [2.609, 2.228, 12.298], [8.454, 5.959, 6.25], [6.728, 2.285, 15.11], [4.517, 4.742, 11.934], [4.016, 5.295, 18.718], [3.634, 6.554, 8.232], [2.22, 6.694, 6.068], [1.234, 2.568, 13.043], [1.938, 1.7, 6.983], [7.77, 4.581, 5.66], [6.352, 8.117, 6.154], [4.83, 7.526, 6.01], [7.736, 4.456, 10.002], [6.044, 0.623, 10.688], [9.221, 2.581, 14.944], [3.028, 2.708, 6.281], [8.906, 8.775, 8.959], [8.858, 5.413, 9.295], [8.655, 2.882, 7.177], [9.077, 2.102, 9.622], [4.331, 6.808, 18.244], [6.06, 4.674, 12.302], [2.518, 2.037, 10.664], [8.117, 1.364, 15.139], [7.491, 9.409, 8.538], [9.236, 10.458, 5.451], [0.541, 7.594, 7.968], [0.161, 9.102, 11.749], [6.641, 9.567, 5.422], [3.904, 3.24, 8.629], [10.012, 4.357, 9.0], [6.779, 9.935, 9.868], [6.643, 8.289, 7.737], [3.37, 6.456, 9.823], [8.084, 2.948, 10.635], [3.327, 1.03, 13.193], [7.672, 0.173, 7.529], [0.463, 4.939, 11.946], [0.144, 10.117, 7.736], [0.609, 8.67, 5.567], [5.844, 3.1, 6.866], [0.024, 8.908, 8.816], [0.727, 7.261, 6.368], [7.322, 1.73, 5.342], [0.472, 6.28, 11.101], [3.674, 3.494, 12.496], [1.792, 6.329, 10.15], [1.306, 0.767, 5.811], [0.179, 10.134, 6.106], [4.423, 7.704, 12.276], [0.671, 2.4, 7.784], [8.776, 3.07, 12.067], [3.73, 6.478, 6.634], [7.495, 7.1, 5.608], [4.654, 0.88, 9.923], [7.357, 3.101, 6.249], [8.989, 5.691, 16.652], [3.066, 8.72, 16.229], [7.468, 7.18, 23.229], [0.98, 3.692, 19.474], [0.755, 7.244, 18.064], [8.616, 1.93, 23.657], [7.57, 3.179, 17.724], [8.942, 3.682, 21.844], [5.009, 5.365, 20.05], [0.044, 10.425, 18.217], [3.365, 5.427, 23.655], [0.968, 3.678, 21.652], [0.929, 8.93, 23.61], [8.866, 1.728, 18.466], [6.384, 7.203, 19.372], [8.617, 8.928, 23.658], [4.196, 8.839, 17.766], [6.216, 3.682, 21.645], [1.048, 8.874, 16.938], [1.385, 0.374, 19.568], [6.117, 0.39, 19.605], [7.468, 3.68, 23.231], [3.371, 8.934, 23.654], [6.175, 8.932, 23.599], [4.807, 8.932, 22.124], [0.548, 5.201, 14.728], [10.059, 8.931, 22.135], [3.37, 1.931, 23.653], [0.905, 8.044, 14.993], [3.687, 3.68, 21.836], [7.437, 5.485, 19.186], [3.594, 8.604, 13.252], [10.41, 3.194, 17.794], [3.692, 7.181, 21.844], [4.879, 4.119, 17.939], [4.807, 1.932, 22.124], [7.471, 0.179, 23.231], [0.926, 1.932, 23.612], [10.059, 1.932, 22.136], [2.221, 3.679, 23.234], [6.47, 3.713, 19.428], [8.284, 7.893, 19.081], [8.94, 7.184, 21.839], [6.171, 5.431, 23.601], [2.221, 7.18, 23.235], [6.218, 7.179, 21.643], [0.97, 7.183, 21.65], [10.186, 5.21, 19.909], [3.691, 0.183, 21.837], [7.561, 2.092, 19.958], [3.993, 6.109, 12.827], [2.225, 0.18, 23.236], [7.902, 10.437, 18.94], [9.505, 6.438, 18.441], [2.25, 2.034, 19.038], [10.334, 1.908, 20.036], [5.033, 2.057, 19.992], [0.923, 5.435, 23.603], [2.512, 4.842, 18.936], [8.613, 5.433, 23.654], [4.804, 5.43, 22.126], [9.728, 6.848, 15.062], [6.175, 1.933, 23.598], [7.978, 0.093, 14.218], [6.239, 8.301, 17.581], [10.136, 3.737, 13.318], [2.486, 9.464, 18.719], [8.944, 0.18, 21.845], [0.969, 0.18, 21.655], [6.218, 0.18, 21.645], [6.908, 6.004, 13.578], [10.055, 5.434, 22.13], [5.188, 1.557, 13.953], [7.997, 9.257, 17.359], [7.526, 9.271, 12.845], [0.769, 1.957, 16.356], [2.223, 9.717, 14.119], [1.513, 0.209, 15.776], [4.032, 2.116, 17.629], [0.512, 7.519, 12.166], [6.29, 5.361, 15.261], [0.984, 10.061, 12.703], [7.729, 4.191, 15.902], [5.055, 0.234, 17.8], [5.233, 8.984, 19.955], [6.002, 0.066, 12.192], [2.247, 5.994, 13.992], [8.628, 5.078, 14.057], [8.422, 0.768, 16.637], [9.474, 8.288, 16.558]]}, "structure_after_r2SCAN": {"cell_angstrom": [10.5, 10.5, 29.0], "elements": "O O O O Si O Si O O O O O Si O O Si Si Si O Si Si O O O Si O Si O O Si O O O Si O O O O O Si Si O O Si O O O O O Si Si O O O O O O Si Si O Si O O O Si Si O O Si O O Si O O Hf Hf O O O O O O O O O Hf Hf O Hf O Hf Hf Hf Hf O O Hf O Hf O O O O O O O O Hf Hf O Hf Hf Hf O O O Hf O O O O O O Hf O Hf O O O O O O Hf Hf O O O Hf O O O O Hf Hf Hg Sc Sc Hg Sc O Hg O O O Sc O O O Hg O O O", "tags": "101100001101111010111001000011101101111100010001011101000000111001010010112112121122211212111222212212111212222211222221211211111212212111122212111111111111111111", "positions_angstrom": [[4.044, 7.758, 10.656], [8.443, 6.073, 7.884], [6.72, 2.121, 10.665], [8.218, 7.737, 13.99], [9.724, 2.888, 8.365], [2.887, 0.908, 8.069], [4.263, 3.494, 7.037], [10.034, 6.24, 5.874], [0.764, 9.173, 10.192], [9.122, 9.45, 11.75], [4.219, 4.968, 6.37], [9.563, 6.496, 10.285], [3.468, 1.798, 9.339], [4.183, 5.202, 10.407], [6.069, 7.747, 12.48], [7.697, 0.242, 5.895], [2.645, 2.297, 12.288], [8.454, 5.959, 6.25], [6.779, 2.426, 15.053], [4.572, 4.806, 11.909], [4.09, 5.49, 18.635], [3.634, 6.554, 8.232], [2.22, 6.694, 6.068], [1.282, 2.649, 13.051], [1.938, 1.7, 6.983], [7.77, 4.581, 5.66], [6.352, 8.117, 6.154], [4.83, 7.526, 6.01], [7.746, 4.469, 10.006], [6.044, 0.646, 10.675], [9.263, 2.712, 14.914], [3.028, 2.708, 6.281], [8.906, 8.779, 8.972], [8.866, 5.422, 9.29], [8.655, 2.882, 7.177], [9.079, 2.108, 9.625], [4.416, 7.002, 18.173], [6.107, 4.74, 12.298], [2.526, 2.075, 10.664], [8.156, 1.498, 15.089], [7.491, 9.409, 8.538], [9.236, 10.458, 5.451], [0.541, 7.594, 7.968], [0.187, 9.161, 11.739], [6.641, 9.567, 5.422], [3.904, 3.24, 8.629], [10.012, 4.357, 9.0], [6.778, 9.942, 9.874], [6.643, 8.289, 7.737], [3.389, 6.505, 9.818], [8.088, 2.96, 10.628], [3.381, 1.121, 13.19], [7.672, 0.173, 7.529], [0.487, 4.984, 11.912], [0.144, 10.117, 7.736], [0.609, 8.67, 5.567], [5.844, 3.1, 6.866], [0.024, 8.908, 8.816], [0.727, 7.261, 6.368], [7.322, 1.73, 5.342], [0.478, 6.34, 11.093], [3.706, 3.572, 12.47], [1.818, 6.407, 10.181], [1.306, 0.767, 5.811], [0.179, 10.134, 6.106], [4.468, 7.782, 12.228], [0.671, 2.4, 7.784], [8.789, 3.075, 12.062], [3.73, 6.478, 6.634], [7.495, 7.1, 5.608], [4.647, 0.89, 9.923], [7.357, 3.101, 6.249], [9.089, 5.842, 16.571], [3.124, 8.876, 16.161], [7.557, 7.389, 23.146], [1.051, 3.892, 19.382], [0.831, 7.458, 18.06], [8.705, 2.139, 23.574], [7.646, 3.354, 17.662], [9.031, 3.89, 21.761], [5.076, 5.545, 19.967], [0.112, 10.613, 18.153], [3.455, 5.636, 23.571], [1.057, 3.886, 21.568], [1.018, 9.138, 23.526], [8.944, 1.902, 18.403], [6.456, 7.404, 19.29], [8.706, 9.137, 23.574], [4.255, 9.024, 17.686], [6.306, 3.891, 21.561], [1.095, 9.039, 16.871], [1.466, 0.575, 19.478], [6.19, 0.581, 19.524], [7.557, 3.889, 23.147], [3.461, 9.143, 23.57], [6.264, 9.14, 23.515], [4.897, 9.141, 22.041], [0.606, 5.305, 14.687], [10.148, 9.14, 22.052], [3.46, 2.14, 23.57], [0.96, 8.201, 14.951], [3.776, 3.889, 21.753], [7.505, 5.683, 19.107], [3.658, 8.69, 13.205], [10.486, 3.372, 17.704], [3.781, 7.39, 21.761], [4.95, 4.319, 17.844], [4.896, 2.141, 22.04], [7.56, 0.388, 23.147], [1.016, 2.141, 23.529], [10.148, 2.14, 22.053], [2.31, 3.888, 23.151], [6.559, 3.911, 19.35], [8.344, 8.087, 19.002], [9.029, 7.392, 21.756], [6.26, 5.64, 23.518], [2.31, 7.389, 23.152], [6.307, 7.388, 21.559], [1.059, 7.392, 21.567], [10.264, 5.405, 19.815], [3.78, 0.392, 21.754], [7.642, 2.283, 19.89], [4.043, 6.182, 12.795], [2.315, 0.389, 23.152], [7.961, 10.621, 18.87], [9.57, 6.641, 18.347], [2.331, 2.226, 18.947], [10.413, 2.112, 19.959], [5.114, 2.262, 19.904], [1.012, 5.644, 23.519], [2.586, 5.045, 18.859], [8.702, 5.642, 23.57], [4.894, 5.639, 22.043], [9.809, 6.995, 14.972], [6.264, 2.142, 23.514], [8.007, 0.211, 14.192], [6.305, 8.505, 17.498], [10.154, 3.797, 13.268], [2.574, 9.67, 18.66], [9.033, 0.389, 21.761], [1.059, 0.388, 21.572], [6.308, 0.388, 21.561], [6.965, 6.113, 13.527], [10.144, 5.642, 22.046], [5.24, 1.685, 13.92], [8.063, 9.431, 17.276], [7.547, 9.374, 12.815], [0.871, 2.118, 16.3], [2.293, 9.808, 14.076], [1.586, 0.364, 15.71], [4.155, 2.324, 17.564], [0.459, 7.565, 12.187], [6.37, 5.507, 15.224], [1.055, 10.127, 12.646], [7.828, 4.343, 15.843], [5.116, 0.423, 17.715], [5.311, 9.183, 19.882], [5.998, 0.122, 12.191], [2.315, 5.948, 13.906], [8.688, 5.194, 13.976], [8.471, 0.927, 16.589], [9.537, 8.41, 16.514]]}, "run_times": ["melt and quench of 2 cells with the learned potential PET-MAD, 64 runs (162 atoms): 2,800 to 8,957 s each on 4 vCPUs (AMD EPYC, Intel Xeon).", "r²SCAN relaxation, 122 runs (162 atoms): 133 to 1,452 s each on 16 vCPUs (AMD EPYC, Intel Xeon).", "HSE06 single point, 2 runs (162 atoms): 422 to 810 s each on 16 vCPUs (AMD EPYC, Intel Xeon)."]}